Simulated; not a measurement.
{"formula": "ScPdPtAg", "space_group": "Pmmm", "property": "electric field gradients and quadrupole couplings", "method": {"name": "r²SCAN", "program": "our DFT code", "known_error": "These runs use's own PAW data, which differ from the ground state's."}, "notes": ["The gradients are for atoms at rest. Vzz is the tensor's principal value of largest size. A coupling is the size of eQVzz/h, for the isotope's tabulated quadrupole moment Q (Stone, IAEA, INDC(NDS)-0833, 2021).", "Spin–orbit coupling is left out, which can move the gradients at and beside Pt. In our tests it moved some heavy elements' by next to nothing, and Bi's in Bi₂Se₃ by over half.", "We haven't compared a gradient at Pt with measurement, so the known error doesn't cover it."], "caution": "Some of these results are doubtful; see the notes after them.", "values": {"sites": {"Sc": {"Vzz_1e21_V_per_m2": 1.39, "asymmetry": 0.78, "isotope": "45Sc", "quadrupole_coupling_size_MHz": 7.38, "highest_NQR_line_MHz": 1.48}, "Pd": {"Vzz_1e21_V_per_m2": -7.32, "asymmetry": 0.64, "isotope": "105Pd", "quadrupole_coupling_size_MHz": 117, "highest_NQR_line_MHz": 32.8}, "Pt": {"Vzz_1e21_V_per_m2": -18.7, "asymmetry": 0.53, "Vzz_axis": "along c"}, "Ag": {"Vzz_1e21_V_per_m2": -6.04, "asymmetry": 0.54}}}, "structure": {"cell": {"a": 3.832, "b": 4.059, "c": 4.188}, "sites": [["Sc", "1a", 0, 0, 0], ["Pd", "1d", 0.5, 0, 0.5], ["Pt", "1f", 0.5, 0.5, 0], ["Ag", "1g", 0, 0.5, 0.5]], "relaxed_in": "r²SCAN", "starting_structure": "a calculated one from the Alexandria database"}, "ground_state": {"method": "r²SCAN", "program": "our DFT code", "energy_above_hull_meV_per_atom": 33, "magnetic_order": "none"}, "notes_on_the_results": {"notes": ["By Löwdin's projections in our DFT code, Pt's d orbitals hold 9.13 electrons, and dxy + dx²−y² − (dxz + dyz)/2 − dz² is −0.02, with z along the axis of Vzz. These counts move charge from anions to cations, so they compare only between sites with like neighbours, and to about 0.03 electron. A positive imbalance makes Vzz more positive, but uneven p orbitals, which aren't counted, often outweigh it.", "The gradient at Pd and Pt is what is left of large parts that cancel. In our repeats of gradients over 0.3 × 10²¹ V/m² that passed our other checks, our DFT code's and VASP's sizes differed by over a quarter at 3 of 36 sites of Pd.", "At Sc, Pd and Ag, a coarser mesh of k-points may change the gradient by up to a quarter, or by 0.04 × 10²¹ V/m² where it is small."]}, "run_times": {"this_property": ["Our DFT code, r²SCAN single point with electric field gradients (4 atoms, 15,120 k-points): 4.3 min on 4 vCPUs (Intel Xeon).", "Our DFT code, r²SCAN single point with electric field gradients on a coarser k-mesh as a check (4 atoms, 5,880 k-points): 1.7 min on 4 vCPUs (Intel Xeon).", "Our DFT code, r²SCAN single point (4 atoms, 3,168 k-points): 38 s on 4 vCPUs (AMD EPYC).", "Together these used 26 vCPU-minutes."]}}